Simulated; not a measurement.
{"formula": "Ca4Al6WO16", "space_group": "I-43m", "property": "relaxed structure and ground state", "method": {"name": "vdW-DF-cx", "program": "VASP 6.6.1", "in_general": "The crystal is relaxed with density functional theory in VASP, a plane-wave PAW code, using vdW-DF-cx, a nonlocal van der Waals functional, with spin. DFT starts from a learned potential's guess (PET-MAD or PET-OMat) where that lies near the starting structure, and from the starting structure too where the guess goes far. A few collinear magnetic orders are tried wherever a moment survives, and the relaxation keeps the starting symmetry unless such an order lowers it. All this is at 0 K, for perfectly ordered crystals, without zero-point energy, spin–orbit coupling or a Hubbard U. VASP gives the energies, forces and stresses, and our own optimiser moves the atoms and the cell, with the stress corrected for the finite cutoff."}, "structure": {"cell": {"a": 9.384}, "sites": [["Ca", "8c", 0.2506, 0.2506, 0.2506], ["Al", "12d", 0.25, 0.5, 0], ["W", "2a", 0, 0, 0], ["O", "8c", 0.1099, 0.1099, 0.1099], ["O", "24g", 0.1531, 0.1531, 0.5471]], "relaxed_in": "vdW-DF-cx", "starting_structure": "a calculated one from the Materials Project", "before_relaxation": {"space_group": "I-43m", "cell": {"a": 9.46}, "sites": [["Ca", "8c", 0.249, 0.249, 0.249], ["Al", "12d", 0.25, 0.5, 0], ["W", "2a", 0, 0, 0], ["O", "8c", 0.1104, 0.1104, 0.1104], ["O", "24g", 0.1534, 0.1534, 0.5437]]}}, "values": {"volume_Å3_per_atom": 15.3, "density_g_per_cm3": 3.06, "formation_energy_eV_per_atom": -3.008, "band_gap_eV": 4.14, "least_direct_gap_eV": 4.14, "magnetic_order": "none"}, "notes_on_the_results": {"notes": ["Relaxed Ca₄Al₆WO₁₆: space group I-43m, 27 atoms in the primitive cell, 15.30 Å³ per atom, 3.06 g/cm³", "Neighbours: Ca has 7 O (1 at 2.29, 3 at 2.30 and 3 at 3.07 Å). Al has 4 O at 1.76 Å [AlO₄ tetrahedron, angles 106 to 118°]. W has 4 O at 1.79 Å [WO₄ tetrahedron]. O1 has 1 W at 1.79 Å and 1 Ca at 2.29 Å. O2 has 2 Al at 1.76 Å (142° apart) and 2 Ca at 2.30 and 3.07 Å. The shortest Ca–Al distance is 3.32 Å and Al–Al 3.32 Å.", "Formation energy: −3.008 eV per atom, from fcc Ca (space group Fm-3m), fcc Al (space group Fm-3m), bcc W (space group Im-3m) and O₂ molecules.", "Magnetism: no moments survive from a start with parallel spins.", "Band gap (vdW-DF-cx): 4.14 eV, direct, at Γ."]}, "run_times": {"this_calculation": ["The learned potential PET-MAD, first guess at the structure, which DFT may not use (27 atoms): 17 s on 4 vCPUs (AMD EPYC).", "VASP, vdW-DF-cx single point, 2 runs (27 atoms): 2.4 min (3×3×3 k-mesh, spin-polarised, light settings) and 6.3 min (4×4×4 k-mesh) on 32 vCPUs (AMD EPYC).", "The learned potential PET-OMat, finite-difference Hessian to precondition DFT's relaxation (27 atoms): 13 s on 4 vCPUs (AMD EPYC).", "VASP, vdW-DF-cx relaxation (27 atoms, 3×3×3 k-mesh, 5 steps): 3.9 min on 32 vCPUs (AMD EPYC).", "VASP, vdW-DF-cx single point with band energies (27 atoms, 3×3×3 k-mesh, bands at 24 k-points): 4.2 min on 32 vCPUs (AMD EPYC).", "Together these used 9.0 vCPU-hours."]}}